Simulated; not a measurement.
{"formula": "Co", "space_group": "P4_132", "property": "orbital make-up of the electronic states", "method": {"name": "r²SCAN, with Löwdin's projections of the states", "program": "our DFT code", "known_error": "In our tests on 61 crystals, our DFT code and VASP agreed within 0.05 eV on a centre and 1 point on a share nine times in ten, but another choice of orbitals often changes a share by 10 to 60% of itself, and typically moves a centre by 0.1 eV, or by 0.3 for an early metal's d and 0.7 for a metal's p."}, "notes": ["Our DFT code projects the states on free atoms' orbitals, made orthogonal by Löwdin's method, and our own script averages over energy, so counts and shares are approximate.", "A shell's centre is the mean energy of the middle 80% of its filled states, over all its element's atoms, and its marks are the means around their 10% and 90% points. Its count includes its share of the bonds, so a formally empty shell has one too.", "Energies are from the Fermi level, and states are counted down to −12 eV. A shell may have gaps between its marks, so its centre is a mean and needn't be a level. Weight in a distant band can pull a mark far out, and the centre too.", "Densities of states are of both spins, and are converged to about 5%, except beside narrow peaks and in dips. Those at the Fermi level are averaged over about 0.1 eV, so beside a steep edge they take in its tail.", "The rest of the states lies in shells that aren't named, such as most elements' outer s, or in no orbital, as between the atoms. Most metals' empty p shells aren't projected on, so their neighbours' counts and shares take in part of that weight.", "The remaining notes are on the crystal's structure and ground state.", "r²SCAN can give a metal moments that are too large, or that the real one lacks, and can choose the wrong order."], "caution": "The crystal's structure or ground state is in some doubt; see the notes after the results.", "values": {"filled_shells": {"Co 3d": {"electrons_per_atom": 7.8, "centre_eV": -2.96, "lower_mark_eV": -5.1, "upper_mark_eV": -1.0}}, "states_at_the_fermi_level_per_eV_per_atom": 0.71, "mean_states_per_eV_per_atom_in_ranges_from_the_fermi_level": {"−1.5 to 0 eV": 0.81, "−0.3 to 0 eV": 0.88, "0 to 0.3 eV": 0.86, "0 to 1.5 eV": 1.25}, "shares_at_the_fermi_level_percent": {"Co 3d": 90, "the rest": 10}, "states_at_the_fermi_level_per_eV_per_atom_of_its_element": {"Co 3d": 0.63}}, "structure": {"cell": {"a": 6.02}, "sites": [["Co", "8c", 0.0558, 0.0558, 0.0558], ["Co", "12d", 0.125, 0.1991, 0.4491]], "relaxed_in": "r²SCAN", "starting_structure": "a calculated one from the Materials Cloud three-dimensional crystals database, as copied in the data set Massive Atomic Diversity"}, "ground_state": {"method": "r²SCAN", "program": "our DFT code", "energy_above_hull_meV_per_atom": 60, "magnetic_order": "ferromagnetic"}, "notes_on_the_results": {"notes": ["Within 1.5 eV of the Fermi level the density of states, per eV and atom and averaged over about 0.1 eV, is highest (1.90) at +1.15 eV. It stays above half of that from +0.23 to +1.43 eV. Within 1.5 eV of the Fermi level it is lowest (0.58) at the upper end of that range.", "The remaining notes are on the crystal's structure and ground state.", "The crystal lies 60 meV per atom above another structure of this formula, one from the Materials Project in space group Im-3m.", "Another structure of this formula, a measured one (COD 9010968) in space group Fm-3m, lies 54 meV per atom below the crystal."]}, "run_times": {"this_property": ["Our DFT code, r²SCAN single point with density of states (20 atoms, 6×6×6 k-mesh, 11×11×11 k-mesh for the density of states, spin-polarised): 1.8 min on 16 vCPUs (AMD EPYC)."]}}